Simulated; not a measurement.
{"formula": "NH4In(HPO3)2", "space_group": "P6_3mc", "property": "piezoelectric response", "method": {"name": "r²SCAN+rVV10, from the Berry phases and stresses of strained cells, the Born charges and the vibrations at Γ, at 0 K, with the response to a field in r²SCAN", "program": "dft", "known_error": "In our tests of r²SCAN on three crystals like wurtzite, d₃₃ was 2 to 20% from the measured one, and a soft crystal's coefficients, or those whose electrons' and atoms' parts largely cancel, can be much further off."}, "notes": ["The remaining notes are on the crystal's structure and ground state.", "The gap in r²SCAN+rVV10 is typically 20 to 30% too narrow, by our tests."], "values": {"largest_longitudinal_e_C_per_m2": null, "largest_longitudinal_d_pC_per_N": null, "largest_shear_d_pC_per_N": null, "size_of_hydrostatic_d_pC_per_N": null, "largest_longitudinal_g_mV_m_per_N": null, "largest_thickness_coupling_k2_percent": null, "largest_shear_thickness_coupling_k2_percent": null, "largest_clamped_film_e31f_C_per_m2": null, "largest_harvesting_figure_GPa": null, "e_C_per_m2": null, "d_pC_per_N": null}, "structure": {"cell": {"a": 5.456, "c": 13.004}, "sites": [["N", "2b", "1/3", "2/3", 0], ["H", "2a", 0, 0, 0.2439], ["H", "2b", "1/3", "2/3", 0.4384], ["H", "2b", "1/3", "2/3", 0.9214], ["H", "6c", 0.4354, 0.5646, 0.0266], ["In", "2b", "1/3", "2/3", 0.7013], ["P", "2a", 0, 0, 0.1364], ["P", "2b", "1/3", "2/3", 0.3307], ["O", "6c", 0.1542, 0.8458, 0.5996], ["O", "6c", 0.4886, 0.5114, 0.2998]], "relaxed_in": "r²SCAN+rVV10", "starting_structure": "a measured one from the Crystallography Open Database"}, "ground_state": {"method": "r²SCAN+rVV10", "program": "dft", "energy_above_hull_meV_per_atom": 12, "magnetic_order": "none"}, "notes_on_the_results": {"notes": ["No reliable coefficients were found. A vibration at Γ is imaginary, at 339i cm⁻¹, so in r²SCAN+rVV10 the crystal would distort, unless zero-point motion or heat holds it. The response to a strain is given only at a minimum. That vibration's kinetic energy is 94% H. Moving the atoms along the vibration at 339i cm⁻¹ would lower the space group to P6_3."]}, "run_times": {"this_property": ["r²SCAN+rVV10 finite-difference Γ-point phonons with their ground state (32 atoms, 50 k-points): 2.0 min on 16 vCPUs (AMD EPYC).", "r²SCAN DFPT permittivity and Born charges with their ground state (32 atoms, 50 k-points, further k-points of its own for the field's response): 19 s on 16 vCPUs (AMD EPYC).", "Together these used 37 vCPU-minutes."]}}